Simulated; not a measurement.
{"series": "Si on Ga in GaAs", "what_changes": "the dopant's concentration, and with it the shape of its ordered array", "about": "These values are gathered from the members' own records, and the series may have further members that aren't given here. A pair of members is compared in the methods that have both. The methods disagree on it if two put it in opposite orders, each by more than any stated margin, and it's otherwise too close to tell if one is within that margin. Signs are counted likewise. A percentage is null where the mean size is within the margin. Agreement between methods doesn't show that they're right.", "quantities": [{"quantity": "free electrons for each dopant, with holes negative", "methods_and_checks": ["Plane-wave PAW calculations in VASP 6.6.1 (our patched build) of ordered supercells with the undoped lattice, on r²SCAN's structures (with rVV10 in a layered host), with no spin–orbit coupling. Our own script unfolds their bands onto the host's."], "members": [{"member": "1.56% of the Ga sites (3.4×10²⁰ cm⁻³)", "r²SCAN": 1.0, "TASK": 1.0, "LAK": 1.0}, {"member": "3.12% of the Ga sites (6.9×10²⁰ cm⁻³)", "HSE06": 1.0, "r²SCAN": 1.0, "TASK": 1.0, "LAK": 1.0}, {"member": "3.7% of the Ga sites (8.1×10²⁰ cm⁻³)", "HSE06": 1.0, "r²SCAN": 1.0, "TASK": 1.0, "LAK": 1.0}, {"member": "6.25% of the Ga sites (1.4×10²¹ cm⁻³)", "HSE06": 1.0, "r²SCAN": 1.0, "TASK": 1.0, "LAK": 1.0}], "agreement": {"margin": 0.15, "all methods": {"on_each_member's_sign": {"agree": 4, "disagree": 0}, "on_each_pair's_order": {"agree": 0, "disagree": 0, "too_close_to_tell": 6}}, "TASK against r²SCAN": {"on_each_member's_sign": {"agree": 4, "disagree": 0}, "on_each_pair's_order": {"agree": 0, "disagree": 0, "too_close_to_tell": 6}, "mean_difference": 0.0, "mean_absolute_difference_as_percent_of_the_mean_size": 0.0, "mean_absolute_difference_in_changes_between_members_as_percent_of_their_mean_size": null}, "LAK against r²SCAN": {"on_each_member's_sign": {"agree": 4, "disagree": 0}, "on_each_pair's_order": {"agree": 0, "disagree": 0, "too_close_to_tell": 6}, "mean_difference": 0.0, "mean_absolute_difference_as_percent_of_the_mean_size": 0.0, "mean_absolute_difference_in_changes_between_members_as_percent_of_their_mean_size": null}, "HSE06 against r²SCAN": {"on_each_member's_sign": {"agree": 3, "disagree": 0}, "on_each_pair's_order": {"agree": 0, "disagree": 0, "too_close_to_tell": 3}, "mean_difference": 0.0, "mean_absolute_difference_as_percent_of_the_mean_size": 0.0, "mean_absolute_difference_in_changes_between_members_as_percent_of_their_mean_size": null}}}, {"quantity": "the change in the gap between the host's band edges, at the undoped lattice, in eV", "methods_and_checks": ["Plane-wave PAW calculations in VASP 6.6.1 (our patched build) of ordered supercells with the undoped lattice, on r²SCAN's structures (with rVV10 in a layered host), with no spin–orbit coupling. Our own script unfolds their bands onto the host's. None of these functionals has the carriers' dynamical screening, which narrows a real doped crystal's gap, and only the hybrid has part of their exchange. The gap's narrowing by carriers missed our check: for Si in β-Ga₂O₃ and Zn in GaAs, HSE06 gave only about 12% of that inferred from measurements, and the meta-GGAs about 5%. For 11 isovalent dopants in tetrahedral hosts and In₂O₃, HSE06's change of gap, with the lattice free, always had the measured sign, and a median error of 0.02 eV, or 18% (15 to 34% in the meta-GGAs). It missed our check on the differences between one host's dopants. The array's shape matters. For 147 dopants in two shapes of cell, scaled to one concentration, r²SCAN's change of gap differed by a median of 0.012 eV (28% of it), and for one in ten by over 0.04 eV, or more than its own size. The edges are the host's own, at Γ and at Γ, and each is the mean of any states that the dopant splits, at one k-point of the cell. Its own states, a split-off one or another valley may lie further into the gap."], "members": [{"member": "1.56% of the Ga sites (3.4×10²⁰ cm⁻³)", "r²SCAN": -0.034, "TASK": -0.042, "LAK": -0.055}, {"member": "3.12% of the Ga sites (6.9×10²⁰ cm⁻³)", "HSE06": -0.077, "r²SCAN": -0.049, "TASK": -0.066, "LAK": -0.082}, {"member": "3.7% of the Ga sites (8.1×10²⁰ cm⁻³)", "HSE06": -0.158, "r²SCAN": -0.084, "TASK": -0.103, "LAK": -0.127}, {"member": "6.25% of the Ga sites (1.4×10²¹ cm⁻³)", "HSE06": -0.085, "r²SCAN": -0.052, "TASK": -0.057, "LAK": -0.074}], "agreement": {"margin": 0.01, "all methods": {"on_each_member's_sign": {"agree": 4, "disagree": 0}, "on_each_pair's_order": {"agree": 5, "disagree": 0, "too_close_to_tell": 1}}, "TASK against r²SCAN": {"on_each_member's_sign": {"agree": 4, "disagree": 0}, "on_each_pair's_order": {"agree": 5, "disagree": 0, "too_close_to_tell": 1}, "mean_difference": -0.0122, "mean_absolute_difference_as_percent_of_the_mean_size": 22.4, "mean_absolute_difference_in_changes_between_members_as_percent_of_their_mean_size": 33.3}, "LAK against r²SCAN": {"on_each_member's_sign": {"agree": 4, "disagree": 0}, "on_each_pair's_order": {"agree": 5, "disagree": 0, "too_close_to_tell": 1}, "mean_difference": -0.0297, "mean_absolute_difference_as_percent_of_the_mean_size": 54.3, "mean_absolute_difference_in_changes_between_members_as_percent_of_their_mean_size": 50.3}, "HSE06 against r²SCAN": {"on_each_member's_sign": {"agree": 3, "disagree": 0}, "on_each_pair's_order": {"agree": 2, "disagree": 0, "too_close_to_tell": 1}, "mean_difference": -0.045, "mean_absolute_difference_as_percent_of_the_mean_size": 73.0, "mean_absolute_difference_in_changes_between_members_as_percent_of_their_mean_size": 131.4}}}, {"quantity": "the Fermi level's depth into the conduction band, in eV", "methods_and_checks": ["Plane-wave PAW calculations in VASP 6.6.1 (our patched build) of ordered supercells with the undoped lattice, on r²SCAN's structures (with rVV10 in a layered host), with no spin–orbit coupling. Our own script unfolds their bands onto the host's. The rise of the absorption edge, or of the Fermi level over the valence edge, missed our check: for 10 donors in oxides and GaN, HSE06's was always above the measured one, by a median of 0.24 eV, or 82%, and the meta-GGAs' by 0.23 to 0.29 eV. It had the right order in 39 of the 41 pairs of one lab's samples that differ by over 0.05 eV. Between two shapes of cell, for 120 donors and acceptors in r²SCAN, the dopant's effect on the Fermi level differed by a median of 0.006 eV (2% of its depth), and for one in ten by over 0.04 eV (9%). Its effect on the mass differed by under 4% of the mass for nine in ten."], "members": [{"member": "1.56% of the Ga sites (3.4×10²⁰ cm⁻³)", "r²SCAN": 0.633, "TASK": 0.55, "LAK": 0.507}, {"member": "3.12% of the Ga sites (6.9×10²⁰ cm⁻³)", "HSE06": 0.715, "r²SCAN": 0.722, "TASK": 0.631, "LAK": 0.583}, {"member": "3.7% of the Ga sites (8.1×10²⁰ cm⁻³)", "HSE06": 0.807, "r²SCAN": 0.78, "TASK": 0.687, "LAK": 0.648}, {"member": "6.25% of the Ga sites (1.4×10²¹ cm⁻³)", "HSE06": 0.846, "r²SCAN": 0.859, "TASK": 0.779, "LAK": 0.689}], "agreement": {"margin": 0.03, "all methods": {"on_each_member's_sign": {"agree": 4, "disagree": 0}, "on_each_pair's_order": {"agree": 6, "disagree": 0}}, "TASK against r²SCAN": {"on_each_member's_sign": {"agree": 4, "disagree": 0}, "on_each_pair's_order": {"agree": 6, "disagree": 0}, "mean_difference": -0.0867, "mean_absolute_difference_as_percent_of_the_mean_size": 11.6, "mean_absolute_difference_in_changes_between_members_as_percent_of_their_mean_size": 6.4}, "LAK against r²SCAN": {"on_each_member's_sign": {"agree": 4, "disagree": 0}, "on_each_pair's_order": {"agree": 6, "disagree": 0}, "mean_difference": -0.142, "mean_absolute_difference_as_percent_of_the_mean_size": 18.9, "mean_absolute_difference_in_changes_between_members_as_percent_of_their_mean_size": 18.9}, "HSE06 against r²SCAN": {"on_each_member's_sign": {"agree": 3, "disagree": 0}, "on_each_pair's_order": {"agree": 3, "disagree": 0}, "mean_difference": 0.00233, "mean_absolute_difference_as_percent_of_the_mean_size": 2.0, "mean_absolute_difference_in_changes_between_members_as_percent_of_their_mean_size": 29.2}}}, {"quantity": "the electrons' optical mass, in free electron masses", "methods_and_checks": ["Plane-wave PAW calculations in VASP 6.6.1 (our patched build) of ordered supercells with the undoped lattice, on r²SCAN's structures (with rVV10 in a layered host), with no spin–orbit coupling. Our own script unfolds their bands onto the host's. The masses missed our check against measured plasma energies: for 10 pairs of host and dopant, HSE06's median error was 32%, and the meta-GGAs' 19 to 34%. In HSE06, Mo in In₂O₃ got no mass, and counts as a miss. P in Ge was within 1%, Sn in In₂O₃ about 10% too light, C in GaAs 45% too heavy, and Nb in SrTiO₃ 65% too light. Two labs' masses for Al in ZnO themselves differ by a factor of 1.8. Between two shapes of cell, for 120 donors and acceptors in r²SCAN, the dopant's effect on the Fermi level differed by a median of 0.006 eV (2% of its depth), and for one in ten by over 0.04 eV (9%). Its effect on the mass differed by under 4% of the mass for nine in ten."], "members": [{"member": "1.56% of the Ga sites (3.4×10²⁰ cm⁻³)", "r²SCAN": 0.179, "TASK": 0.19, "LAK": 0.191}, {"member": "3.12% of the Ga sites (6.9×10²⁰ cm⁻³)", "HSE06": 0.196, "r²SCAN": 0.199, "TASK": 0.21, "LAK": 0.213}, {"member": "3.7% of the Ga sites (8.1×10²⁰ cm⁻³)", "HSE06": 0.203, "r²SCAN": 0.205, "TASK": 0.213, "LAK": 0.218}, {"member": "6.25% of the Ga sites (1.4×10²¹ cm⁻³)", "HSE06": 0.234, "r²SCAN": 0.234, "TASK": 0.238, "LAK": 0.249}], "agreement": {"margin": 0.02, "all methods": {"on_each_member's_sign": {"agree": 4, "disagree": 0}, "on_each_pair's_order": {"agree": 4, "disagree": 0, "too_close_to_tell": 2}}, "TASK against r²SCAN": {"on_each_member's_sign": {"agree": 4, "disagree": 0}, "on_each_pair's_order": {"agree": 4, "disagree": 0, "too_close_to_tell": 2}, "mean_difference": 0.0085, "mean_absolute_difference_as_percent_of_the_mean_size": 4.2, "mean_absolute_difference_in_changes_between_members_as_percent_of_their_mean_size": 14.0}, "LAK against r²SCAN": {"on_each_member's_sign": {"agree": 4, "disagree": 0}, "on_each_pair's_order": {"agree": 4, "disagree": 0, "too_close_to_tell": 2}, "mean_difference": 0.0135, "mean_absolute_difference_as_percent_of_the_mean_size": 6.6, "mean_absolute_difference_in_changes_between_members_as_percent_of_their_mean_size": 5.8}, "HSE06 against r²SCAN": {"on_each_member's_sign": {"agree": 3, "disagree": 0}, "on_each_pair's_order": {"agree": 2, "disagree": 0, "too_close_to_tell": 1}, "mean_difference": -0.00167, "mean_absolute_difference_as_percent_of_the_mean_size": 0.8, "mean_absolute_difference_in_changes_between_members_as_percent_of_their_mean_size": 8.6}}}, {"quantity": "the electrons' optical mass over that of the undoped host's rigid bands with as many, less one, in %", "methods_and_checks": ["Plane-wave PAW calculations in VASP 6.6.1 (our patched build) of ordered supercells with the undoped lattice, on r²SCAN's structures (with rVV10 in a layered host), with no spin–orbit coupling. Our own script unfolds their bands onto the host's. Between two shapes of cell, for 120 donors and acceptors in r²SCAN, the dopant's effect on the Fermi level differed by a median of 0.006 eV (2% of its depth), and for one in ten by over 0.04 eV (9%). Its effect on the mass differed by under 4% of the mass for nine in ten."], "members": [{"member": "1.56% of the Ga sites (3.4×10²⁰ cm⁻³)", "r²SCAN": 3.0, "TASK": 1.0, "LAK": 1.0}, {"member": "3.12% of the Ga sites (6.9×10²⁰ cm⁻³)", "HSE06": 0.0, "r²SCAN": 1.0, "TASK": 1.0, "LAK": 1.0}, {"member": "3.7% of the Ga sites (8.1×10²⁰ cm⁻³)", "HSE06": 0.0, "r²SCAN": 1.0, "TASK": 0.0, "LAK": 1.0}, {"member": "6.25% of the Ga sites (1.4×10²¹ cm⁻³)", "HSE06": 0.0, "r²SCAN": 1.0, "TASK": 0.0, "LAK": 1.0}], "agreement": {"margin": 8.0, "all methods": {"on_each_member's_sign": {"agree": 0, "disagree": 0, "too_close_to_tell": 4}, "on_each_pair's_order": {"agree": 0, "disagree": 0, "too_close_to_tell": 6}}, "TASK against r²SCAN": {"on_each_member's_sign": {"agree": 0, "disagree": 0, "too_close_to_tell": 4}, "on_each_pair's_order": {"agree": 0, "disagree": 0, "too_close_to_tell": 6}, "mean_difference": -1.0, "mean_absolute_difference_as_percent_of_the_mean_size": null, "mean_absolute_difference_in_changes_between_members_as_percent_of_their_mean_size": null}, "LAK against r²SCAN": {"on_each_member's_sign": {"agree": 0, "disagree": 0, "too_close_to_tell": 4}, "on_each_pair's_order": {"agree": 0, "disagree": 0, "too_close_to_tell": 6}, "mean_difference": -0.5, "mean_absolute_difference_as_percent_of_the_mean_size": null, "mean_absolute_difference_in_changes_between_members_as_percent_of_their_mean_size": null}, "HSE06 against r²SCAN": {"on_each_member's_sign": {"agree": 0, "disagree": 0, "too_close_to_tell": 3}, "on_each_pair's_order": {"agree": 0, "disagree": 0, "too_close_to_tell": 3}, "mean_difference": -1.0, "mean_absolute_difference_as_percent_of_the_mean_size": null, "mean_absolute_difference_in_changes_between_members_as_percent_of_their_mean_size": null}}}, {"quantity": "the rise of the vertical absorption edge with electrons, at the undoped lattice, in eV", "methods_and_checks": ["Plane-wave PAW calculations in VASP 6.6.1 (our patched build) of ordered supercells with the undoped lattice, on r²SCAN's structures (with rVV10 in a layered host), with no spin–orbit coupling. Our own script unfolds their bands onto the host's. None of these functionals has the carriers' dynamical screening, which narrows a real doped crystal's gap, and only the hybrid has part of their exchange. The rise of the absorption edge, or of the Fermi level over the valence edge, missed our check: for 10 donors in oxides and GaN, HSE06's was always above the measured one, by a median of 0.24 eV, or 82%, and the meta-GGAs' by 0.23 to 0.29 eV. It had the right order in 39 of the 41 pairs of one lab's samples that differ by over 0.05 eV."], "members": [{"member": "1.56% of the Ga sites (3.4×10²⁰ cm⁻³)", "r²SCAN": 0.626, "TASK": 0.539, "LAK": 0.476}, {"member": "3.12% of the Ga sites (6.9×10²⁰ cm⁻³)", "HSE06": 0.676, "r²SCAN": 0.71, "TASK": 0.606, "LAK": 0.535}, {"member": "3.7% of the Ga sites (8.1×10²⁰ cm⁻³)", "HSE06": 0.688, "r²SCAN": 0.735, "TASK": 0.63, "LAK": 0.556}, {"member": "6.25% of the Ga sites (1.4×10²¹ cm⁻³)", "HSE06": 0.809, "r²SCAN": 0.857, "TASK": 0.783, "LAK": 0.658}], "agreement": {"margin": 0.03, "all methods": {"on_each_member's_sign": {"agree": 4, "disagree": 0}, "on_each_pair's_order": {"agree": 5, "disagree": 0, "too_close_to_tell": 1}}, "TASK against r²SCAN": {"on_each_member's_sign": {"agree": 4, "disagree": 0}, "on_each_pair's_order": {"agree": 5, "disagree": 0, "too_close_to_tell": 1}, "mean_difference": -0.0925, "mean_absolute_difference_as_percent_of_the_mean_size": 12.6, "mean_absolute_difference_in_changes_between_members_as_percent_of_their_mean_size": 15.3}, "LAK against r²SCAN": {"on_each_member's_sign": {"agree": 4, "disagree": 0}, "on_each_pair's_order": {"agree": 5, "disagree": 0, "too_close_to_tell": 1}, "mean_difference": -0.176, "mean_absolute_difference_as_percent_of_the_mean_size": 24.0, "mean_absolute_difference_in_changes_between_members_as_percent_of_their_mean_size": 21.0}, "HSE06 against r²SCAN": {"on_each_member's_sign": {"agree": 3, "disagree": 0}, "on_each_pair's_order": {"agree": 2, "disagree": 0, "too_close_to_tell": 1}, "mean_difference": -0.043, "mean_absolute_difference_as_percent_of_the_mean_size": 5.6, "mean_absolute_difference_in_changes_between_members_as_percent_of_their_mean_size": 9.5}}}, {"quantity": "the change in the gap once the lattice is free, in eV", "methods_and_checks": ["Plane-wave PAW calculations in VASP 6.6.1 (our patched build) of ordered supercells with the undoped lattice, on r²SCAN's structures (with rVV10 in a layered host), with no spin–orbit coupling. Our own script unfolds their bands onto the host's. None of these functionals has the carriers' dynamical screening, which narrows a real doped crystal's gap, and only the hybrid has part of their exchange. The gap's narrowing by carriers missed our check: for Si in β-Ga₂O₃ and Zn in GaAs, HSE06 gave only about 12% of that inferred from measurements, and the meta-GGAs about 5%. For 11 isovalent dopants in tetrahedral hosts and In₂O₃, HSE06's change of gap, with the lattice free, always had the measured sign, and a median error of 0.02 eV, or 18% (15 to 34% in the meta-GGAs). It missed our check on the differences between one host's dopants. The array's shape matters. For 147 dopants in two shapes of cell, scaled to one concentration, r²SCAN's change of gap differed by a median of 0.012 eV (28% of it), and for one in ten by over 0.04 eV, or more than its own size. The edges are the host's own, at Γ and at Γ, and each is the mean of any states that the dopant splits, at one k-point of the cell. Its own states, a split-off one or another valley may lie further into the gap. To that is added the undoped host's change of gap, in r²SCAN, under the strain that would free the doped cell."], "members": [{"member": "3.12% of the Ga sites (6.9×10²⁰ cm⁻³)", "HSE06": -0.103, "r²SCAN": -0.075, "TASK": -0.092, "LAK": -0.107}, {"member": "3.7% of the Ga sites (8.1×10²⁰ cm⁻³)", "HSE06": -0.187, "r²SCAN": -0.112, "TASK": -0.131, "LAK": -0.156}, {"member": "6.25% of the Ga sites (1.4×10²¹ cm⁻³)", "HSE06": -0.128, "r²SCAN": -0.094, "TASK": -0.1, "LAK": -0.117}], "agreement": {"margin": 0.01, "all methods": {"on_each_member's_sign": {"agree": 3, "disagree": 0}, "on_each_pair's_order": {"agree": 2, "disagree": 0, "too_close_to_tell": 1}}, "r²SCAN against HSE06": {"on_each_member's_sign": {"agree": 3, "disagree": 0}, "on_each_pair's_order": {"agree": 3, "disagree": 0}, "mean_difference": 0.0457, "mean_absolute_difference_as_percent_of_the_mean_size": 32.8, "mean_absolute_difference_in_changes_between_members_as_percent_of_their_mean_size": 56.0}, "TASK against HSE06": {"on_each_member's_sign": {"agree": 3, "disagree": 0}, "on_each_pair's_order": {"agree": 2, "disagree": 0, "too_close_to_tell": 1}, "mean_difference": 0.0317, "mean_absolute_difference_as_percent_of_the_mean_size": 22.7, "mean_absolute_difference_in_changes_between_members_as_percent_of_their_mean_size": 53.6}, "LAK against HSE06": {"on_each_member's_sign": {"agree": 3, "disagree": 0}, "on_each_pair's_order": {"agree": 2, "disagree": 0, "too_close_to_tell": 1}, "mean_difference": 0.0127, "mean_absolute_difference_as_percent_of_the_mean_size": 11.0, "mean_absolute_difference_in_changes_between_members_as_percent_of_their_mean_size": 41.7}}}, {"quantity": "the lattice's mean linear strain over the dopants' density, in Å³", "methods_and_checks": ["r²SCAN in VASP 6.6.1 (our patched build): the stress of an ordered supercell, relaxed at the undoped lattice, over the host's stiffness. Against measured lattices, for 17 dopants in Si, Ge, diamond, GaAs, GaSb and two oxides, the median error in the strain over the dopants' density was 0.25 Å³, or 9%, with every sign right, which passed our check. In those oxides, Nb's in SrTiO₃ was 1% too large, and Sn's in In₂O₃ 37% too small. It has no layered host. "], "members": [{"member": "3.12% of the Ga sites (6.9×10²⁰ cm⁻³)", "r²SCAN": 1.55}, {"member": "3.7% of the Ga sites (8.1×10²⁰ cm⁻³)", "r²SCAN": 1.46}, {"member": "6.25% of the Ga sites (1.4×10²¹ cm⁻³)", "r²SCAN": 1.3}]}]}